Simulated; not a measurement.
{"formula": "RbNa2LiI4", "space_group": "Cmcm", "property": "electric field gradients and quadrupole couplings", "method": {"name": "r²SCAN+rVV10", "program": "dft", "known_error": "In our tests on 74 crystals, 83 quadrupole couplings of various elements lay typically 10% from the measured ones, and within 25% four times in five, though small ones can be far off."}, "notes": ["The gradients are for atoms at rest. Vzz is the tensor's principal value of largest size. A coupling is the size of eQVzz/h, for the isotope's tabulated quadrupole moment Q (Stone, IAEA, INDC(NDS)-0833, 2021). A site's number counts its element's sites in the structure's order.", "Spin–orbit coupling is left out, which can move the gradients at and beside I. In our tests it moved some heavy elements' by next to nothing, and Bi's in Bi₂Se₃ by over half.", "The remaining notes are on the crystal's structure and ground state.", "The gap of a halide in r²SCAN+rVV10 is typically 25 to 35% too narrow, by our tests.", "With spin–orbit coupling a gap in r²SCAN+rVV10 is usually too narrow, so it needn't be nearer the real one than the gap without."], "caution": "Some of these results are doubtful; see the notes after them.", "structure": {"cell": {"a": 4.626, "b": 15.609, "c": 15.84}, "sites": [["Rb", "4c", 0, 0.1163, 0.25], ["Na", "8f", 0, 0.3718, 0.0525], ["Li", "4c", 0, 0.8417, 0.25], ["I", "4a", 0, 0, 0], ["I", "4c", 0, 0.4374, 0.25], ["I", "8f", 0, 0.2627, 0.6146]], "relaxed_in": "r²SCAN+rVV10", "starting_structure": "a calculated one from the Alexandria database"}, "values": {"sites": {"Rb": {"Vzz_1e21_V_per_m2": 0.39, "asymmetry": 0.94, "isotope": "87Rb", "quadrupole_coupling_size_MHz": 1.26, "highest_NQR_line_MHz": 0.719}, "Na": {"Vzz_1e21_V_per_m2": 0.192, "asymmetry": 0.26, "isotope": "23Na", "quadrupole_coupling_size_MHz": 0.483, "highest_NQR_line_MHz": 0.244}, "Li": {"Vzz_1e21_V_per_m2": -0.016, "asymmetry": 0.21, "isotope": "7Li", "quadrupole_coupling_size_MHz": 0.016, "highest_NQR_line_MHz": 0.008}, "I1": {"Vzz_1e21_V_per_m2": -5.87, "asymmetry": 0.53, "Vzz_axis": "at 85° to its shortest bond (to Na)", "isotope": "127I", "quadrupole_coupling_size_MHz": 97.6, "highest_NQR_line_MHz": 27.9}, "I2": {"Vzz_1e21_V_per_m2": 6.43, "asymmetry": 0.3, "Vzz_axis": "along a", "isotope": "127I", "quadrupole_coupling_size_MHz": 107, "highest_NQR_line_MHz": 31.5}, "I3": {"Vzz_1e21_V_per_m2": 6.4, "asymmetry": 0.05, "Vzz_axis": "at 14° to its shortest bond (to Li)", "isotope": "127I", "quadrupole_coupling_size_MHz": 106, "highest_NQR_line_MHz": 31.9}}}, "ground_state": {"method": "r²SCAN+rVV10", "program": "dft", "energy_above_hull_meV_per_atom": 13, "magnetic_order": "none"}, "notes_on_the_results": {"notes": ["By Löwdin's projections, I1's p orbital along the axis of Vzz holds 1.94 electrons, and the two across it 1.89 each on average; I2's p orbital along the axis of Vzz holds 1.88 electrons, and the two across it 1.91 each on average; I3's p orbital along the axis of Vzz holds 1.88 electrons, and the two across it 1.92 each on average. These counts move charge from anions to cations, so they compare only between sites with like neighbours, and to about 0.03 electron. In our tests an imbalance of under 0.2 electron followed the gradient poorly.", "Where the asymmetry is near 1, Vzz's sign and axis say little."]}, "run_times": {"this_property": ["r²SCAN+rVV10 single point with electric field gradients (16 atoms, 80 k-points): 23 s on 16 vCPUs (Intel Xeon).", "r²SCAN+rVV10 single point (16 atoms, 80 k-points): 28 s on 16 vCPUs (AMD EPYC).", "Together these used 14 vCPU-minutes."]}}